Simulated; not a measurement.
{"molecule": "MoH(CO)5", "what": "How pentacarbonylhydridomolybdenum ionises, takes up an electron and breaks into ions, in the gas", "formula": "C5HMoO5", "ligands": {"CO": "carbonyl"}, "about": "Each species is calculated as one molecule in vacuum, in its lowest form found. Molecules are chosen to fill series, and some have never been made.", "series": ["The ions of MoH(CO)ₙ, in the gas", "Ions by the loss of H from MoH(CO)ₙ, in the gas", "Ions by the loss of CO from MoH(CO)ₙ, in the gas"], "method": {"program": "PySCF 2.15.1, with density fitting. Our own code converges most of its orbitals, by direct minimisation, moves the atoms, and does some of its sums in a faster order.", "structures": "Relaxed in ωB97X-D3(BJ) and def2-TZVP (def2-SVP on C and H past 12 atoms), with core potentials beyond Kr, and with diffuse s and p functions for an anion. Differences of its forces gave the harmonic vibrations. Hirshfeld's charges and spins rest on spherical, spin-restricted Hartree–Fock atoms in their ground configurations, with fractional fillings.", "search": "A neutral's shapes, conformers and spins were searched with the learned potential OrbMol-v2, and then with DFT. Each ion was relaxed in its likely spins, first in def2-SVP, from the neutral's structure, from forms that the potential proposed and, with up to 8 atoms, from stretched and bent ones. It's the lowest form that any start reached, even if its bonds changed. Other isomers weren't searched for, and may lie lower.", "energies": "Differences of single points on those structures, with all electrons and scalar relativity (X2C), in x2c-TZVPPall with diffuse s, p and d functions (on H, x2c-TZVPall with a diffuse s). Each electronic state is the lowest found in ωB97X-D3(BJ), and the other methods start from it. Open shells are unrestricted, and so is a singlet where that was found to lower it. The main method is ωB97M-V, whose VV10 term is added after convergence, and B2GP-PLYP is a double hybrid. Each species has the spin that is lowest in ωB97M-V, unless all three other functionals put another lower. PBE0, and r²SCAN more so, tend to spread a hole or an extra electron too widely, which makes such ions too stable. An anion counts only if it holds its electron, in ωB97M-V and at its own structure, since the energy of one that doesn't depends on the basis.", "shared_terms": "Every method's value includes the same spin–orbit shift, from two-component X2C with Boettger's screening, in a split-valence basis, with 30% exact and 70% non-collinear Slater exchange, whose spin part is scaled where a transition metal's spin would otherwise change. In tests that scaling itself lowered a state by up to 0.14 eV (2% of an ionisation energy), and which states had it isn't recorded. The shift can also miss much of a degenerate level's lowering, which matters most in small radicals of heavy metals. Adiabatic values and thresholds are for 0 K, with the same unscaled zero-point energies. Vertical ones have none. An affinity is positive where the anion lies below the neutral.", "neutrals_whose_search_was_refined_in_PBE0-D3(BJ)_in_dft": ["Mo(CO)5", "CO"]}, "checks_against_measurements": ["On 24 measured vertical ionisation energies of transition metals' compounds (d⁰ and d¹⁰ halides and oxides, metallocenes and two carbonyls), ωB97M-V is off by a mean of 0.22 eV (2.3%), which passes the limit of 5% that was set beforehand, as do its trends. It had no case like this one, so this counts as unchecked.", "On 23 measured adiabatic ionisation energies of transition metals' compounds (small oxides, carbonyls, Cp compounds and three monofluorides), ωB97M-V is off by a mean of 0.22 eV (2.9%), which passes the limit of 5% that was set beforehand, as do its trends. It had no case like this one, so this counts as unchecked.", "On 36 measured adiabatic electron affinities of transition metals' compounds (mostly oxides and carbonyls, with only two halides), ωB97M-V is off by a mean of 0.20 eV (9.8%), which passes the limit of 12% that was set beforehand, as do its trends. It had no case like this one, so this counts as unchecked.", "On 14 measured vertical detachment energies (two thirds of them of metal halides' closed-shell anions), ωB97M-V is off by a mean of 0.13 eV (2.7%), but that is too few to judge. It gave no value for 1 more. Its mean signed error is -2.0%, and its largest is 0.22 eV. Its differences between related molecules are 17% off, and 5 of the 5 that are clearly not zero have the right sign. The other methods' mean errors are PBE0-D3(BJ) 11.1% on 14, r²SCAN-D4 15.0% on 14, B2GP-PLYP-D3(BJ) 5.4% on 14, CCSD(T) 1.2% on 14.", "On 16 measured thresholds of dissociative ionisation (of halomethanes, three hydrides and three carbonyls), ωB97M-V is off by a mean of 0.25 eV (2.1%), which passes the limit of 3% that was set beforehand, as do its trends. It had no case like this one, so this counts as unchecked.", "Vertical affinities and the other thresholds have no check of their own."], "check_of_the_search": "120 of these molecules, of up to 25 atoms, were drawn at random and calculated again from other starts, with twice the search. Of 63 main-group ones, 59 kept their ionisation energies and adiabatic affinity within 0.05 eV (about 0.5% of an ionisation energy), and in 1 a value changed by over 0.2 eV or only one search found the ion. Of 57 with a transition metal, 54 kept their ionisation energies and adiabatic affinity within 0.05 eV (about 0.5% of an ionisation energy), and in none a value changed by over 0.2 eV or only one search found the ion.", "check_in_a_second_code": "Psi4 1.11 repeated ωB97M-V's single points for 56 small molecules drawn at random, from its own first guess and with no search for the electronic state. Of 99 adiabatic ionisation energies and affinities, 88 agree within 0.02 eV (about 0.2% of an ionisation energy, or 1% of an affinity), and 9 differ by over 0.1 eV. In 8 of those Psi4's total energies are the higher, as they would be if it stopped in a higher state. The median difference is 0.3 meV. ", "doubts": ["Some of these results are doubtful; see the notes after them."], "ionisation": {"vertical_ionisation_energy": {"eV": {"ωB97M-V": 8.11, "PBE0-D3(BJ)": 8.37, "r²SCAN-D4": 8.46, "B2GP-PLYP-D3(BJ)": 8.34}, "agreement": "They agree on its sign, and span 0.35 eV (4% of ωB97M-V's).", "of_which_eV": {"spin–orbit": -0.01}}, "adiabatic_ionisation_energy": {"eV": {"ωB97M-V": 7.17, "PBE0-D3(BJ)": 7.32, "r²SCAN-D4": 7.47, "B2GP-PLYP-D3(BJ)": 7.28}, "agreement": "They agree on its sign, and span 0.30 eV (4% of ωB97M-V's).", "of_which_eV": {"zero-point": 0.06, "spin–orbit": 0.0}}, "the_ion's_relaxation_from_the_neutral's_structure_in_ωB97M-V_eV": -1.01, "the_orbital_that_is_emptied_in_ωB97M-V": {"percent_on": {"Mo 4d": 57, "C 2p": 17, "O 2p": 14, "H 1s": 8}, "rms_radius_Å": 1.8, "note": "One of the two states is a broken-symmetry singlet, which can make this orbital too local.", "without_that_electron_it_is_a": "singlet"}}, "attachment": {"vertical_electron_affinity": {"eV": {"ωB97M-V": 2.46, "PBE0-D3(BJ)": 2.67, "r²SCAN-D4": 2.77, "B2GP-PLYP-D3(BJ)": 2.82}, "agreement": "They agree on its sign, and span 0.36 eV (15% of ωB97M-V's).", "of_which_eV": {"spin–orbit": 0.0}}, "adiabatic_electron_affinity": {"eV": {"ωB97M-V": 2.9, "PBE0-D3(BJ)": 3.17, "r²SCAN-D4": 3.31, "B2GP-PLYP-D3(BJ)": 3.35}, "agreement": "They agree on its sign, and span 0.45 eV (16% of ωB97M-V's).", "of_which_eV": {"zero-point": 0.01, "spin–orbit": 0.0}}, "anion's_vertical_detachment_energy": {"eV": {"ωB97M-V": 3.3, "PBE0-D3(BJ)": 3.59, "r²SCAN-D4": 3.7, "B2GP-PLYP-D3(BJ)": 3.72}, "agreement": "They agree on its sign, and span 0.42 eV (13% of ωB97M-V's).", "of_which_eV": {"spin–orbit": -0.01}}, "the_ion's_relaxation_from_the_neutral's_structure_in_ωB97M-V_eV": -0.43, "the_extra_electron's_orbital_in_the_relaxed_anion_in_ωB97M-V": {"percent_on": {"Mo 4d": 63, "O 2p": 19, "C 2p": 16}, "rms_radius_Å": 1.9, "without_that_electron_it_is_a": "doublet"}}, "breaking": {"a_threshold_is": "The least energy that an electron has to bring, for two parts at rest in their lowest forms. An ion can appear later than that, since no barrier or rate of breaking is calculated, and attachment happens only at the molecule's resonances, which aren't calculated either. A negative threshold means that the step gives out energy. To break a bond into neutrals or an ion pair, an electron usually has to excite the molecule first, which can take several eV more than the energy given. Only the breaks that are listed were calculated, and another, such as one within a ligand or the loss of H2 or HX, may need less.", "breaks": [{"parts": [{"species": "Mo(CO)5", "name": "pentacarbonylmolybdenum", "spins": {"Mo(CO)5": "singlet", "Mo(CO)5⁺": "doublet", "Mo(CO)5⁻": "doublet"}, "in_ωB97M-V_eV": {"adiabatic ionisation energy": 7.85, "adiabatic electron affinity": 1.77}}, {"species": "H", "name": "hydrogen atom", "spins": {"H": "doublet", "H⁺": "singlet", "H⁻": "singlet"}, "in_ωB97M-V_eV": {"adiabatic ionisation energy": 13.45, "adiabatic electron affinity": 0.76}}], "thresholds": [{"bond dissociation energy at 0 K": "MoH(CO)5 → Mo(CO)5 + H", "eV": {"ωB97M-V": 1.73, "PBE0-D3(BJ)": 1.49, "r²SCAN-D4": 1.5, "B2GP-PLYP-D3(BJ)": 1.37}, "agreement": "They agree on its sign, and span 0.36 eV (21% of ωB97M-V's).", "of_which_eV": {"zero-point": -0.15, "spin–orbit": 0.0}}, {"dissociative ionisation": "e⁻ + MoH(CO)5 → Mo(CO)5⁺ + H + 2 e⁻", "eV": {"ωB97M-V": 9.59, "PBE0-D3(BJ)": 9.79, "r²SCAN-D4": 9.99, "B2GP-PLYP-D3(BJ)": 9.78}, "agreement": "They agree on its sign, and span 0.40 eV (4% of ωB97M-V's).", "of_which_eV": {"zero-point": -0.18, "spin–orbit": 0.0}, "dissociation_energy_of_MoH(CO)5⁺_into_these_in_ωB97M-V_eV": 2.42}, {"dissociative ionisation": "e⁻ + MoH(CO)5 → Mo(CO)5 + H⁺ + 2 e⁻", "eV": {"ωB97M-V": 15.18, "PBE0-D3(BJ)": 15.13, "r²SCAN-D4": 15.11, "B2GP-PLYP-D3(BJ)": 14.94}, "agreement": "They agree on its sign, and span 0.24 eV (2% of ωB97M-V's).", "of_which_eV": {"zero-point": -0.15, "spin–orbit": 0.0}, "dissociation_energy_of_MoH(CO)5⁺_into_these_in_ωB97M-V_eV": 8.02}, {"dissociative attachment": "e⁻ + MoH(CO)5 → Mo(CO)5⁻ + H", "eV": {"ωB97M-V": -0.04, "PBE0-D3(BJ)": -0.51, "r²SCAN-D4": -0.64, "B2GP-PLYP-D3(BJ)": -0.59}, "agreement": "They leave its sign open, as one is within 0.05 eV of zero, and span 0.60 eV.", "of_which_eV": {"zero-point": -0.18, "spin–orbit": 0.0}, "dissociation_energy_of_MoH(CO)5⁻_into_these_in_ωB97M-V_eV": 2.86}, {"dissociative attachment": "e⁻ + MoH(CO)5 → Mo(CO)5 + H⁻", "eV": {"ωB97M-V": 0.97, "PBE0-D3(BJ)": 0.91, "r²SCAN-D4": 0.82, "B2GP-PLYP-D3(BJ)": 0.86}, "agreement": "They agree on its sign, and span 0.15 eV (15% of ωB97M-V's).", "of_which_eV": {"zero-point": -0.15, "spin–orbit": 0.0}, "dissociation_energy_of_MoH(CO)5⁻_into_these_in_ωB97M-V_eV": 3.87}, {"ion pair": "e⁻ + MoH(CO)5 → Mo(CO)5⁺ + H⁻ + e⁻", "eV": {"ωB97M-V": 8.82, "PBE0-D3(BJ)": 9.21, "r²SCAN-D4": 9.31, "B2GP-PLYP-D3(BJ)": 9.27}, "agreement": "They agree on its sign, and span 0.49 eV (6% of ωB97M-V's).", "of_which_eV": {"zero-point": -0.18, "spin–orbit": 0.0}}]}, {"parts": [{"species": "MoH(CO)4", "name": "tetracarbonylhydridomolybdenum", "spins": {"MoH(CO)4": "doublet", "MoH(CO)4⁺": "singlet", "MoH(CO)4⁻": "singlet"}, "in_ωB97M-V_eV": {"adiabatic ionisation energy": 7.12, "adiabatic electron affinity": 2.79}}, {"species": "CO", "name": "carbon monoxide", "spins": {"CO": "singlet", "CO⁺": "doublet"}, "in_ωB97M-V_eV": {"adiabatic ionisation energy": 14.21}, "notes": ["No form of CO⁻ was found that holds its electron and lies less than 1 eV above CO, in ωB97X-D3(BJ) and without zero-point energy."]}], "thresholds": [{"bond dissociation energy at 0 K": "MoH(CO)5 → MoH(CO)4 + CO", "eV": {"ωB97M-V": 1.44, "PBE0-D3(BJ)": 1.54, "r²SCAN-D4": 1.55, "B2GP-PLYP-D3(BJ)": 1.53}, "agreement": "They agree on its sign, and span 0.11 eV (8% of ωB97M-V's).", "of_which_eV": {"zero-point": -0.06, "spin–orbit": 0.0}}, {"dissociative ionisation": "e⁻ + MoH(CO)5 → MoH(CO)4⁺ + CO + 2 e⁻", "eV": {"ωB97M-V": 8.56, "PBE0-D3(BJ)": 8.88, "r²SCAN-D4": 9.04, "B2GP-PLYP-D3(BJ)": 8.86}, "agreement": "They agree on its sign, and span 0.48 eV (6% of ωB97M-V's).", "of_which_eV": {"zero-point": -0.02, "spin–orbit": 0.0}, "dissociation_energy_of_MoH(CO)5⁺_into_these_in_ωB97M-V_eV": 1.39}, {"dissociative ionisation": "e⁻ + MoH(CO)5 → MoH(CO)4 + CO⁺ + 2 e⁻", "eV": {"ωB97M-V": 15.65, "PBE0-D3(BJ)": 15.52, "r²SCAN-D4": 15.39, "B2GP-PLYP-D3(BJ)": 15.56}, "agreement": "They agree on its sign, and span 0.26 eV (2% of ωB97M-V's).", "of_which_eV": {"zero-point": -0.06, "spin–orbit": 0.0}, "dissociation_energy_of_MoH(CO)5⁺_into_these_in_ωB97M-V_eV": 8.49}, {"dissociative attachment": "e⁻ + MoH(CO)5 → MoH(CO)4⁻ + CO", "eV": {"ωB97M-V": -1.35, "PBE0-D3(BJ)": -1.4, "r²SCAN-D4": -1.51, "B2GP-PLYP-D3(BJ)": -1.62}, "agreement": "They agree on its sign, and span 0.27 eV (20% of ωB97M-V's).", "of_which_eV": {"zero-point": -0.11, "spin–orbit": 0.0}, "dissociation_energy_of_MoH(CO)5⁻_into_these_in_ωB97M-V_eV": 1.55}, {"ion pair": "e⁻ + MoH(CO)5 → MoH(CO)4⁻ + CO⁺ + e⁻", "eV": {"ωB97M-V": 12.87, "PBE0-D3(BJ)": 12.57, "r²SCAN-D4": 12.32, "B2GP-PLYP-D3(BJ)": 12.4}, "agreement": "They agree on its sign, and span 0.55 eV (4% of ωB97M-V's).", "of_which_eV": {"zero-point": -0.1, "spin–orbit": 0.0}}]}], "notes": ["In ωB97M-V the lowest dissociative ionisation here is e⁻ + MoH(CO)5 → MoH(CO)4⁺ + CO + 2 e⁻, at 8.56 eV. It's the lowest in the other methods too.", "In ωB97M-V the lowest dissociative attachment here is e⁻ + MoH(CO)5 → MoH(CO)4⁻ + CO, at -1.35 eV. It's the lowest in the other methods too."]}, "structures": [{"species": "MoH(CO)5", "spin": "doublet", "⟨S²⟩_in_ωB97M-V": 0.76, "spins_relaxed": ["doublet", "quartet", "sextet"], "starts_relaxed": {"by the learned potential": 26, "by DFT": 3}, "in_ωB97X-D3(BJ)": {"parts": [{"part": "Mo", "count": 1, "Hirshfeld_charge_e": 0.24, "Hirshfeld_spin": 0.58}, {"part": "H", "count": 1, "distances_Å": {"Mo–H": 1.745}, "Hirshfeld_charge_e": -0.1, "Hirshfeld_spin": 0.06}, {"part": "CO", "count": 2, "distances_Å": {"Mo–C": 2.048}, "Hirshfeld_charge_e": -0.03, "Hirshfeld_spin": -0.01}, {"part": "CO", "count": 1, "distances_Å": {"Mo–C": 2.046}, "Hirshfeld_charge_e": -0.04, "Hirshfeld_spin": 0.12}, {"part": "CO", "count": 2, "distances_Å": {"Mo–C": 2.083}, "Hirshfeld_charge_e": -0.02, "Hirshfeld_spin": 0.13}], "angles_degrees": {"C–Mo–C": [84, 85, 87, 94, 96, 103, 170, 171], "C–Mo–H": [72, 99, 147]}, "zero_point_energy_eV": 1.279, "atoms_Å": "Mo 0.000 0.000 0.000; H -0.972 -1.057 -0.991; C 1.264 -1.150 -1.129; O 1.929 -1.829 -1.751; C 1.520 1.366 0.087; O 2.376 2.115 0.038; C -1.512 0.934 1.086; O -2.355 1.439 1.653; C 0.479 -1.329 1.532; O 0.733 -2.077 2.346; C -0.731 1.092 -1.570; O -1.188 1.665 -2.437"}}, {"species": "MoH(CO)5⁺", "spin": "singlet", "spins_relaxed": ["singlet", "triplet"], "starts_relaxed": {"by the learned potential": 36, "by DFT": 5}, "in_ωB97X-D3(BJ)": {"parts": [{"part": "Mo", "count": 1, "Hirshfeld_charge_e": 0.46}, {"part": "H", "count": 1, "distances_Å": {"Mo–H": 1.658}, "Hirshfeld_charge_e": 0.02}, {"part": "CO", "count": 2, "distances_Å": {"Mo–C": 2.102}, "Hirshfeld_charge_e": 0.11}, {"part": "CO", "count": 2, "distances_Å": {"Mo–C": 2.121}, "Hirshfeld_charge_e": 0.13}, {"part": "CO", "count": 1, "distances_Å": {"Mo–C": 1.964}, "Hirshfeld_charge_e": 0.04}], "angles_degrees": {"C–Mo–C": [81, 84, 96, 105, 174], "C–Mo–H": [57, 67, 118]}, "zero_point_energy_eV": 1.344, "atoms_Å": "Mo 0.000 0.000 0.000; H -0.201 -1.605 -0.362; C 1.432 -0.707 -1.366; O 2.189 -1.116 -2.089; C 1.702 0.553 1.140; O 2.607 0.809 1.753; C -1.422 0.909 1.285; O -2.186 1.353 1.978; C -0.099 -1.396 1.378; O -0.156 -2.192 2.183; C -1.672 -0.350 -1.225; O -2.564 -0.569 -1.872"}}, {"species": "MoH(CO)5⁻", "spin": "singlet", "spins_relaxed": ["singlet", "triplet"], "starts_relaxed": {"by the learned potential": 24, "by DFT": 3}, "in_ωB97X-D3(BJ)": {"parts": [{"part": "Mo", "count": 1, "Hirshfeld_charge_e": 0.08}, {"part": "H", "count": 1, "distances_Å": {"Mo–H": 1.816}, "Hirshfeld_charge_e": -0.17}, {"part": "CO", "count": 4, "distances_Å": {"Mo–C": 2.03}, "Hirshfeld_charge_e": -0.17}, {"part": "CO", "count": 1, "distances_Å": {"Mo–C": 1.991}, "Hirshfeld_charge_e": -0.26}], "angles_degrees": {"C–Mo–C": [90, 94, 95, 170, 171], "C–Mo–H": [85, 86, 180]}, "zero_point_energy_eV": 1.267, "atoms_Å": "Mo 0.000 0.000 0.000; H -1.293 -1.222 -0.368; C 1.189 -1.123 -1.202; O 1.840 -1.777 -1.887; C 1.418 1.339 0.400; O 2.245 2.119 0.630; C -1.405 0.918 1.142; O -2.221 1.414 1.783; C 0.463 -1.212 1.562; O 0.700 -1.923 2.434; C -0.703 0.982 -1.632; O -1.126 1.512 -2.560"}}], "notes_on_the_results": {"doubts": ["ωB97M-V lies 0.47 eV outside the other functionals' range for e⁻ + MoH(CO)5 → Mo(CO)5⁻ + H (and over 0.3 eV for 2 more thresholds), so the main value is unsure. In smaller compounds of transition metals where it did so, CCSD(T) usually lay towards the others.", "In ωB97M-V, MoH(CO)5⁺ at the neutral's structure is a mixture of spins (⟨S²⟩ is 0.32, against 0.00 for a pure singlet), and no energy is corrected for that."]}, "run_times": ["search over shapes, conformers and spins, with the learned potential OrbMol-v2, 2 runs (10 to 12 atoms): 33 to 64 s each on 4 vCPUs (AMD EPYC).", "ωB97X-D3(BJ) relaxations of a neutral species, with its vibrations, and its single points in four functionals and with spin–orbit coupling, and its ions at that structure, its Hartree–Fock orbitals and its dipole in small fields, in PySCF, 3 runs (10 to 12 atoms): 2,296 to 3,329 s each on 8 vCPUs (AMD EPYC, Intel Xeon).", "search over the ions' shapes, conformers and spins, with the learned potential OrbMol-v2, 3 runs (10 to 12 atoms): 62 to 82 s each on 4 vCPUs (AMD EPYC).", "ωB97X-D3(BJ) relaxations of a cation, with its vibrations, and its single points in four functionals and with spin–orbit coupling, in PySCF, 3 runs (10 to 12 atoms): 1,526 to 4,639 s each on 8 vCPUs (AMD EPYC).", "ωB97X-D3(BJ) relaxations of an anion, with its vibrations, and its single points in four functionals and with spin–orbit coupling, in PySCF, 3 runs (10 to 12 atoms): 1,493 to 5,118 s each on 8 vCPUs (AMD EPYC, Intel Xeon).", "ωB97X-D3(BJ) relaxations of a neutral species, with its vibrations, and its single points in four functionals and with spin–orbit coupling, and its ions at that structure, its Hartree–Fock orbitals and its dipole in small fields, in PySCF, 2 runs (1 to 2 atoms): 6 to 21 s each on 4 vCPUs (AMD EPYC).", "ωB97X-D3(BJ) relaxations of a cation, with its vibrations, and its single points in four functionals and with spin–orbit coupling, in PySCF, 2 runs (1 to 2 atoms): 4 to 26 s each on 4 vCPUs (AMD EPYC).", "ωB97X-D3(BJ) relaxations of an anion, with its vibrations, and its single points in four functionals and with spin–orbit coupling, in PySCF (1 atoms): 4 s on 4 vCPUs (AMD EPYC).", "ωB97X-D3(BJ) relaxations of an anion, in PySCF (2 atoms): 14 s on 4 vCPUs (AMD EPYC).", "a repeat of two charges' ωB97M-V single points, for the orbital between them, in PySCF (12 atoms): 346 s on 8 vCPUs (Intel Xeon)."]}